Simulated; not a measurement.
{"formula": "Cu6ZnGa", "space_group": "P-6m2", "property": "relaxed structure and formation energy", "method": {"name": "r²SCAN", "program": "dft", "known_error": "On alloys and other crystals with few anions or none in our tests, it missed measured formation enthalpies by 0.05 eV per atom and volumes by 1.5% on average. Its competing phases and elements may have used any of our builds. Put on one zero, their energies agreed within 0.13 meV per atom in nine of ten, but about one magnetic run in fifty ended in another state."}, "notes": ["A learned potential took the relaxation's first steps, and DFT finished it. No distortion of lower symmetry was looked for, except any that an order of spins or orbitals brings, so the crystal may be unstable against one.", "The hull is built from a list of measured and predicted phases of these elements, in the same method. Most of those were relaxed by a learned potential and then loosely by DFT, which in a few left the potential's cell as it was.", "In our tests the cohesive energies of 22 transition metals missed by 0.4 eV per atom on average, and a compound carries its elements' errors in proportion.", "The states at the Fermi level are averaged over about 0.1 eV.", "A label such as Cu1 counts that element's sites, in the structure's order.", "The formation energy is relative to fcc Cu, hcp Zn and α-Ga.", "Our list of phases has no other structure of this formula, so none was compared."], "structure": {"cell": {"a": 5.139, "c": 4.198}, "sites": [["Cu", "3j", 0.5014, 0.4986, 0], ["Cu", "3k", 0.832, 0.168, 0.5], ["Zn", "1a", 0, 0, 0], ["Ga", "1d", "1/3", "2/3", 0.5]], "relaxed_in": "r²SCAN", "before_relaxation": {"source": "a calculated one from the Open Quantum Materials Database", "space_group": "P-6m2", "cell": {"a": 5.201, "c": 4.256}, "sites": [["Cu", "3j", 0.5013, 0.4987, 0], ["Cu", "3k", 0.8321, 0.1679, 0.5], ["Zn", "1a", 0, 0, 0], ["Ga", "1d", "1/3", "2/3", 0.5]]}}, "values": {"formation_energy_eV_per_atom": -0.092, "energy_above_hull_meV_per_atom": 0, "cohesive_energy_eV_per_atom": 3.55, "band_gap_eV": 0.0, "states_at_fermi_level_per_eV_per_atom": 0.29, "unenhanced_sommerfeld_coefficient_mJ_per_K2_per_mol_of_atoms": 0.68, "density_g_per_cm3": 8.93, "volume_Å3_per_atom": 12.0, "magnetic_order": "none", "dimensions_of_bonding": 3, "is_polar": false, "nearest_neighbours_Å": {"Cu–Cu": 2.55, "Cu–Ga": 2.57, "Cu–Zn": 2.57}, "neighbours": {"Cu1": "8 Cu (2 at 2.55, 4 at 2.56 and 2 at 2.59 Å), 2 Zn at 2.57 Å and 2 Ga at 2.58 Å [anticuboctahedron]", "Cu2": "8 Cu (2 at 2.55, 4 at 2.56 and 2 at 2.59 Å), 2 Ga at 2.57 Å and 2 Zn at 2.58 Å [anticuboctahedron]", "Zn": "12 Cu (6 at 2.57 and 6 at 2.58 Å) [anticuboctahedron]", "Ga": "12 Cu (6 at 2.57 and 6 at 2.58 Å) [anticuboctahedron]"}, "shortest_distances_of_other_pairs_Å": {"Zn–Ga": 3.63}, "lowest_mixture_of_other_formulas": [{"formula": "Cu3Ga", "space_group": "P6_3/mmc", "share_of_atoms": 0.5, "formation_energy_eV_per_atom": -0.105, "structure_is_from": "the Materials Project"}, {"formula": "Cu3Zn", "space_group": "Pm-3m", "share_of_atoms": 0.5, "formation_energy_eV_per_atom": -0.076, "structure_is_by_analogy": true}], "energy_above_that_mixture_meV_per_atom": -2}, "notes_on_the_results": {"notes": ["The relaxed crystal is itself among the listed phases, one from OQMD.", "No lower state came from starting with parallel spins."]}, "run_times": {"relaxation_and_ground_state": ["The learned potential PET-MAD, first guess at the structure, which DFT may not use (8 atoms): 12 s on 4 vCPUs (Intel Xeon).", "r²SCAN single point, 5 runs (8 atoms): from 12 s (150 k-points, spin-polarised) to 30 s (1,200 k-points) on 4 vCPUs (Intel Xeon), summing to 87 s.", "r²SCAN relaxation (8 atoms, 576 k-points, 6 steps): 30 s on 4 vCPUs (Intel Xeon).", "r²SCAN single point with band energies (8 atoms, 640 k-points, bands at 209 k-points): 32 s on 4 vCPUs (Intel Xeon).", "Together these used 11 vCPU-minutes."]}}